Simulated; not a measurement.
{"formula": "ScZrRhAu", "space_group": "P4mm", "property": "electric field gradients and quadrupole couplings", "method": {"name": "r²SCAN", "program": "dft", "known_error": "These runs use the DFT code's usual PAW data, as the ground state did."}, "notes": ["The gradients are for atoms at rest. Vzz is the tensor's principal value of largest size. A coupling is the size of eQVzz/h, for the isotope's tabulated quadrupole moment Q (Stone, IAEA, INDC(NDS)-0833, 2021).", "Spin–orbit coupling is left out, which can move the gradients at and beside Au. In our tests it moved some heavy elements' by next to nothing, and Bi's in Bi₂Se₃ by over half.", "The gradients are those of the magnetic state, whose order, uneven filling of the orbitals or slight distortion can give a site a gradient or an asymmetry that the structure's symmetry forbids. Where it makes a site's atoms differ, the largest is given. An NQR line leaves out the hyperfine field of that order, which would split it."], "caution": "Some of these results are doubtful; see the notes after them.", "values": {"sites": {"Sc": {"Vzz_1e21_V_per_m2": 0.04}, "Zr": {"Vzz_1e21_V_per_m2": -1.33, "asymmetry": 0.0, "isotope": "91Zr", "quadrupole_coupling_size_MHz": 5.66, "highest_NQR_line_MHz": 1.7}, "Rh": {"Vzz_1e21_V_per_m2": 0.39, "asymmetry": 0.0}, "Au": {"Vzz_1e21_V_per_m2": -9.22, "asymmetry": 0.0, "Vzz_axis": "along c", "isotope": "197Au", "quadrupole_coupling_size_MHz": 122, "highest_NQR_line_MHz": 61.0}}}, "structure": {"cell": {"a": 3.171, "c": 7.278}, "sites": [["Sc", "1a", 0, 0, 0], ["Zr", "1a", 0, 0, 0.4667], ["Rh", "1b", 0.5, 0.5, 0.2249], ["Au", "1b", 0.5, 0.5, 0.7458]], "relaxed_in": "r²SCAN", "starting_structure": "a calculated one from the Alexandria database"}, "ground_state": {"method": "r²SCAN", "program": "dft", "energy_above_hull_meV_per_atom": 82, "magnetic_order": "antiferromagnetic", "kind_of_order_is_decided_in_this_method": false}, "notes_on_the_results": {"notes": ["By Löwdin's projections in the DFT code, Au's d orbitals hold 9.59 electrons, and dxy + dx²−y² − (dxz + dyz)/2 − dz² is +0.02, with z along the axis of Vzz. These counts move charge from anions to cations, so they compare only between sites with like neighbours, and to about 0.03 electron. A positive imbalance makes Vzz more positive, but uneven p orbitals, which aren't counted, often outweigh it.", "The gradient at Au is less sure than the known error says. Those of linear gold(I) were 11 to 38% too small, and those of square-planar gold(III) up to 1.9 mm/s off, most of all where the measured one is near zero.", "At Sc, Zr and Rh, a coarser mesh of k-points may change the gradient by up to a quarter, or by 0.04 × 10²¹ V/m² where it is small.", "At Sc the asymmetry comes out as 0.00, and 45Sc's coupling and highest NQR line as 0.197 and 0.042 MHz. Only Vzz is given as a value, and it shows only that the gradient is near zero, since in a metal so small a one may be mostly the k-mesh's noise.", "The remaining notes are on the crystal's structure and ground state.", "The magnetic order is undecided, since the lowest states are too close to rank with confidence. DFT often gives a metal weak moments that the real one lacks, so this one's may not be real."]}, "run_times": {"this_property": ["r²SCAN single point with electric field gradients (8 atoms, 2,592 k-points, spin-polarised): 46 s on 16 vCPUs (Intel Xeon).", "r²SCAN single point with electric field gradients on a coarser k-mesh as a check (8 atoms, 1,176 k-points, spin-polarised): 3.5 min on 4 vCPUs (Intel Xeon).", "r²SCAN single point (8 atoms, 1,728 k-points, spin-polarised): 80 s on 16 vCPUs (Intel Xeon).", "Together these used 48 vCPU-minutes."]}}